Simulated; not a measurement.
{"formula": "Mo2FeB2", "space_group": "P4/mbm", "property": "vacancy", "of": {"defect": "B vacancy", "charge": 0}, "method": {"name": "r²SCAN supercell, relaxed in a fixed cell", "program": "dft", "known_error": "In 25 pure metals the vacancy's energy was 0.3 eV from the measured one on average and up to 1.1 eV off; no alloy or metallic compound was checked, and of magnetic compounds only two oxides, whose O vacancies were 0.3 and 0.9 eV too high."}, "notes": ["It is in an antiferromagnetic supercell of 80 atoms that repeats every 10.3 Å.", "In the compound the chemical potential of B is at most its element's, and wherever it is lower, the vacancy costs less by as much.", "The remaining notes are on the crystal's structure and ground state.", "r²SCAN can give a metal moments that are too large, or that the real one lacks, and can choose the wrong order."], "caution": "Some of these results are doubtful; see the notes after them.", "structure": {"cell": {"a": 5.797, "c": 3.13}, "sites": [["Mo", "4g", 0.1775, 0.6775, 0], ["Fe", "2b", 0, 0, 0.5], ["B", "4h", 0.3889, 0.8889, 0.5]], "relaxed_in": "r²SCAN", "starting_structure": "a calculated one from the Materials Project"}, "values": {"formation_energy_with_its_atom_put_in_its_element_eV": 1.69, "the_same_with_no_atom_moved_eV": 1.77, "element_as": "α-rhombohedral B (space group R-3m)", "change_of_net_moment_muB": 0.2}, "ground_state": {"method": "r²SCAN", "program": "dft", "energy_above_hull_meV_per_atom": 0, "magnetic_order": "antiferromagnetic"}, "notes_on_the_results": {"notes": ["The energy with no atom moved is rough, since it adds the gain by relaxing as found on the relaxation's coarser k-points.", "Relaxing moves the nearest atom, B, by 0.03 Å inwards.", "The final run's finer k-points raised the vacancy's energy by 0.09 eV, which is included. A learned potential (PET-OMat) gave DFT its first guess, and found no other low minimum by pushing the atoms around this vacancy.", "The remaining notes are on the crystal's structure and ground state.", "Learned potentials relaxed some other structures of this formula and put them higher, and DFT didn't calculate them, so one may still be lower."]}, "run_times": {"this_property": ["The learned potential PET-OMat, relaxations of a supercell with a vacancy (79 atoms, 1 defect position): 37 s on 16 vCPUs (AMD EPYC).", "r²SCAN relaxation in a fixed cell, 2 runs (3×3×3 k-mesh, spin-polarised, 4 steps): 1.8 min (80 atoms) and 1.9 min (79 atoms) on 16 vCPUs (AMD EPYC).", "r²SCAN single point, 3 runs (spin-polarised): from 27 s (20 atoms, 768 k-points) to 5.8 min (79 atoms, 192 k-points) on 16 vCPUs (AMD EPYC), summing to 7.5 min.", "r²SCAN single point (20 atoms, 108 k-points, spin-polarised): 25 s on 4 vCPUs (AMD EPYC).", "Together these used 3.2 vCPU-hours.", "Its runs, timed or not, include those on the perfect crystal, but not any shared ones behind its element's energy."]}}